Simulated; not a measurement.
{"formula": "Nd(S2O7)(HSO4)", "space_group": "P2_1/c", "property": "band gap", "method": {"name": "HSE06, without phonons or spin–orbit coupling", "program": "our DFT code"}, "notes": ["HSE06's band edges were sought on its k-mesh, at points where the ground state's bands lie at or near their edges, and where its own levels pointed to a narrower gap. So a place that symmetry doesn't fix is usually taken from those bands, and is only rough.", "Real 4f levels can lie within the gap, and absorb light below it.", "Coordinates of k are in the reciprocal axes of the conventional cell.", "The remaining notes are on the crystal's structure and ground state.", "Nd is calculated as trivalent, with its 4f electrons held in the core, so their moment and levels are left out. Its PAW file is pslibrary's, regenerated with an added f projector that was set by agreement with VASP."], "values": {"band_gap_eV": 7.49, "gap_type": "indirect", "valence_top_at": "near k = (0.31, 0, 0.12)", "conduction_bottom_at": "near k = (0.11, 0, −0.32)", "least_direct_gap_eV": 7.52, "least_direct_gap_at": "near k = (0, 0, 0.22)"}, "structure": {"cell": {"a": 8.575, "b": 10.596, "c": 11.906, "beta": 125.91}, "sites": [["Nd", "4e", 0.2427, 0.1719, 0.2248], ["H", "4e", 0.256, 0.5781, 0.3163], ["S", "4e", 0.1538, 0.0581, 0.8899], ["S", "4e", 0.2276, 0.688, 0.0816], ["S", "4e", 0.3541, 0.0601, 0.5745], ["O", "4e", 0.0372, 0.5012, 0.6827], ["O", "4e", 0.0907, 0.7299, 0.4696], ["O", "4e", 0.1512, 0.1625, 0.8095], ["O", "4e", 0.1725, 0.6458, 0.1686], ["O", "4e", 0.2208, 0.5642, 0.9957], ["O", "4e", 0.2318, 0.0938, 0.0316], ["O", "4e", 0.2527, 0.1321, 0.6161], ["O", "4e", 0.2971, 0.5422, 0.4071], ["O", "4e", 0.3559, 0.1183, 0.4656], ["O", "4e", 0.4239, 0.735, 0.1564], ["O", "4e", 0.4603, 0.5149, 0.8093]], "relaxed_in": "r²SCAN", "starting_structure": "a calculated one from the Materials Project"}, "ground_state": {"method": "r²SCAN", "program": "our DFT code", "energy_above_hull_meV_per_atom": 0, "band_gap_eV": 6.25, "magnetic_order_without_4f_moments": "none"}, "notes_on_the_results": {"notes": ["At their nearest, the two edges' k-points lie 0.30 Å⁻¹ apart."], "on_the_method": {"known_error": "In our tests on 19 crystals other than halides to which it gave over 6 eV, HSE06 missed the measured gap, mostly an edge of absorption, by 0.65 eV on average, and was usually too narrow."}}, "run_times": {"this_property": ["Our DFT code, HSE06 single point with band energies (64 atoms, 8 k-points, bands at 7 k-points): 9.0 min on 32 vCPUs (AMD EPYC)."]}}